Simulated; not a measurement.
{"formula": "Dy4Sb3", "space_group": "I-43d", "property": "optical response and colour of a metal", "method": {"name": "r²SCAN+rVV10", "program": "our DFT code", "known_error": "In our tests on 21 metals, its reflectance near 633 nm missed the measured one by 4 percentage points in the median, but by 19 to 28 in copper, TiN and AuAl₂, and in an earlier test by 38 in VN."}, "notes": ["The spectrum is that of independent particles, without local fields or spin–orbit coupling. The free electrons' damping isn't calculated, but taken as 0.1 eV. The transitions between bands are smeared by 0.1 eV, and their lifetimes, which would smooth peaks and dips, are left out.", "A reflectance is a flat surface's at normal incidence, and the colour is that of its mirror reflection in daylight. They and ε are means over polarisations. The film is free-standing and has that mean ε, and the sunlight is AM1.5G. The sphere is far smaller than the wavelength, and a value for a range is a mean over photon energy. The dip is the lowest clear local minimum from 390 to 750 nm, and its place is only rough.", "The 4f electrons of Dy are held in the core, so every transition from or to them is missing.", "The lowest plasmon is taken as the first energy at which ε₁ rises through zero with an ε₂ under 2, or under 5 if that zero is sharp. The strongest peak of energy loss can lie far higher. Over 8 eV ε₁ often grazes zero, so the plasmon can be many eV wide, and another zero could have counted. Its energy hasn't been tested against measurement.", "The remaining notes are on the crystal's structure and ground state.", "Dy is calculated as trivalent, with its 4f electrons held in the core, so their moment and levels are left out. Its PAW file is pslibrary's, regenerated with an added f projector that was set by agreement with VASP.", "The ground state's values with spin–orbit coupling are our DFT code's without it, plus the changes that VASP finds in r²SCAN, since our DFT code can't add it with our PAW files that hold 4f electrons in the core."], "structure": {"cell": {"a": 9.115}, "sites": [["Dy", "16c", 0.0721, 0.0721, 0.0721], ["Sb", "12a", 0.375, 0, 0.25]], "relaxed_in": "r²SCAN+rVV10", "starting_structure": "a calculated one from the Materials Project"}, "values": {"unscreened_plasma_energy_of_free_electrons_eV": 2.38, "lowest_plasmon_eV": 15.46, "interband_onset_eV": null, "reflectance_percent": {"450 nm": 38, "550 nm": 34, "633 nm": 41, "650 nm": 40}, "permittivity_at_633_nm": {"ε1": 2.3, "ε2": 11}, "dip_in_reflectance": {"wavelength_nm": 570, "reflectance_percent": 33}, "interband_ε2": {"0.5 eV": 83, "0.75 eV": 14, "1 eV": 12, "1.25 eV": 17, "1.5 eV": 14, "2 eV": 10, "3 eV": 12, "5 eV": 11}, "colour_CIELAB": {"L*": 66, "a*": 5, "b*": -3, "C*": 6}, "sunlight_absorbed_by_an_opaque_piece_percent": 54, "daylight_through_a_10_nm_film_percent": 43, "absorption_of_a_small_sphere_in_water_um2_per_um3": {"400 to 700 nm": 15, "700 to 1350 nm": 9.2}, "mean_interband_ε2_from_800_to_2500_nm": 21}, "ground_state": {"method": "r²SCAN+rVV10", "program": "our DFT code", "energy_above_hull_meV_per_atom": 36, "magnetic_order_without_4f_moments": "none"}, "notes_on_the_results": {"notes": ["The mean ε₁ first rises through zero at 0.20 eV, but with an ε₂ of 184 that is too damped to count as a plasmon. The lowest zero that is sharp, or has little loss, is the plasmon at 15.46 eV.", "Up to 8 eV, the mean ε₂ of the transitions between bands has local peaks of 18 at 1.3 eV and 12 at 3.0 eV. It is already over 1 at 0.3 eV, the lowest energy that is looked at, so no onset is given. A clear window, in which it stays under 1 just above the plasmon, is looked for only where the plasmon lies under 5 eV.", "Between 0.5 and 5 eV, a small sphere of it in water absorbs with its most prominent peak at 2.07 eV, where its cross-section for each volume is 18 μm² per μm³ and ε is 2.3 + 8.8i. By 5 eV that cross-section has risen further, to 44. The sphere's plasmon needs ε₁ near −3.5 and a small ε₂."]}, "run_times": {"this_property": ["Our DFT code, r²SCAN+rVV10 single point with independent-particle optics (14 atoms, 6×6×6 k-mesh, 144 empty bands): 16 min on 4 vCPUs (AMD EPYC)."]}}